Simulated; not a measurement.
{"formula": "NiS2", "space_group": "Pa-3", "property": "a calculation that gave no result", "of": "the paramagnet's gap, local moment and mass enhancement, from its frontier d bands alone", "method": {"name": "DMFT on the frontier bands, starting from the crystal as relaxed in r²SCAN", "program": "Quantum ESPRESSO 7.5", "settings": {"bands": "r2scan", "kelvin": 600}, "in_general": "Dynamical mean-field theory, by quantum Monte Carlo without magnetic order, on only the r²SCAN d bands at the Fermi level, which must stand apart. U and J come from the constrained RPA, raised by 15% (PBEsol's by 30%) where only some d orbitals count. Only density–density terms are kept. Correlations between atoms, spin–orbit coupling and other bands, which may narrow a gap, are left out. Quantum ESPRESSO gives the bands, our DFT code U and J, w2dynamics the impurity's solution, and TRIQS the lattice sums. Our own scripts choose the bands, run the loop, fit the self-energy, and derive gaps, masses and γ."}, "notes": ["Its times may leave out other runs that it had begun."], "structure": {"cell": {"a": 5.695}, "sites": [["Ni", "4a", 0, 0, 0], ["S", "8c", 0.3953, 0.3953, 0.3953]], "relaxed_in": "r²SCAN", "starting_structure": "a measured one from the Crystallography Open Database"}, "notes_on_the_results": {"notes": ["In r²SCAN without spin, other bands cross Ni's d bands or pass the Fermi level beside them, so neither some of its d orbitals nor all five can be treated alone. Its states at the Fermi level are mostly of two d orbitals. Bands from above, with little of Ni's d character, cross or mix with their bands in 1% of the zone, about 1.3 eV above the Fermi level."]}, "run_times": {"this_calculation": ["Quantum ESPRESSO, r²SCAN ground state and orbital-projected bands (12 atoms): 2.5 min on 16 vCPUs (AMD EPYC)."]}}